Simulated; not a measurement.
{"formula": "Tl2BiAuCl6", "space_group": "P1", "property": "refractive index and optical absorption", "method": {"name": "r²SCAN+rVV10 by independent particles, moved to HSE06's gap, without excitons, local fields, phonons or spin–orbit coupling", "program": "dft", "known_error": "In our tests on 54 crystals with direct gaps over 1.2 eV, it missed the refractive index measured below the gap by 3% on average, while Abbe numbers were about a quarter too high, and absorption near the edge was often only half the measured."}, "notes": ["If p, d or f levels of Tl, Bi and Au form a band edge, spin–orbit coupling mixes them, which can brighten a weak or forbidden transition, though not one that parity forbids, and can shrink the spread between polarisations.", "The onsets share the error of HSE06's gap. In our tests on ten halides of Tl or Pb, HSE06 without spin–orbit coupling missed the measured gap by 0.3 eV on average, either way.", "In our tests on five halides of Tl or Pb, HSE06's gap with the coupling was 0.4 to 1.0 eV narrower than the measured one.", "Coordinates of k are in the reciprocal axes of the conventional cell.", "The remaining notes are on the crystal's structure and ground state.", "Without spin–orbit coupling, the gap in r²SCAN+rVV10 of a compound of Pb, Bi or Po can be far wider than the real one, as it is in PbTe and Bi₂Te₃.", "With spin–orbit coupling a gap in r²SCAN+rVV10 is usually too narrow, so it needn't be nearer the real one than the gap without."], "caution": "Some of these results are doubtful; see the notes after them.", "values": {"refractive_index_at_long_wavelengths": 2.12, "electronic_permittivity": 4.5, "refractive_index_at_589_nm": 2.21, "refractive_index_at_589_nm_by_polarisation": {"at 47° from b": 2.17, "at 17° from a": 2.19, "nearly perpendicular to the ab plane": 2.27}, "birefringence_at_long_wavelengths": 0.091, "birefringence_at_589_nm": 0.098, "abbe_number": 17, "onset_of_direct_absorption_at_1_per_μm_eV": 3.42, "onset_above_band_gap_eV": 0.28, "onset_of_direct_absorption_at_10_per_μm_eV": 4.21, "direct_absorption_at_589_nm_per_μm": 0, "efficiency_of_an_ideal_solar_cell_0.5_μm_thick_by_direct_absorption_percent": 1.9}, "structure": {"cell": {"a": 7.397, "b": 7.154, "c": 7.518, "alpha": 84.6, "beta": 119.62, "gamma": 120.92}, "sites": [["Tl", "1a", 0, 0, 0], ["Tl", "1a", 0.0989, 0.5302, 0.5975], ["Bi", "1a", 0.5791, 0.7577, 0.3284], ["Au", "1a", 0.3461, 0.2494, 0.8065], ["Cl", "1a", 0.1017, 1.0299, 0.4764], ["Cl", "1a", 0.1078, 0.4886, 0.1589], ["Cl", "1a", 0.5261, 0.927, -0.0195], ["Cl", "1a", 0.6139, 0.4533, 0.1449], ["Cl", "1a", 0.6289, 0.056, 0.5515], ["Cl", "1a", 0.7162, 0.5787, 0.6647]], "relaxed_in": "r²SCAN+rVV10", "starting_structure": "a calculated one from the Alexandria database"}, "ground_state": {"method": "r²SCAN+rVV10", "program": "dft", "energy_above_hull_meV_per_atom": 64, "magnetic_order": "none"}, "notes_on_the_results": {"notes": ["Every transition is moved up by 0.61 eV, which makes the least direct gap 3.14 eV, as in HSE06. That is also its band gap.", "The transition across r²SCAN+rVV10's least direct gap, at the zone-boundary point k = (0, 0.5, −0.5), is weak: its Kane energy 2|p|²/m is 0.43 eV, as a mean over polarisations. The first transition at that point whose mean Kane energy is 1 eV or more lies 1.74 eV higher.", "Some polarisation reaches 1 per μm at 3.17 eV, and at 3.99 eV all of them do, a spread of 0.81 eV. The first polarisation lies at 12° from a and the last at 44° from b, 88° apart.", "Up to 10 eV, the mean ε₂, smoothed by 0.1 eV, has peaks of 6.7 at 6.0 eV and 7.6 at 7.0 eV.", "Sunlight (AM1.5G) offers 1.2 mA/cm² above the band gap of 3.14 eV, of which a film 500 nm thick on a mirror, with no reflection at its front, absorbs 0.7. With only the radiative loss of a perfect absorber with that gap, a film's efficiency would be 1.9%.", "Spin–orbit coupling, which is left out, narrows the least direct gap by 0.20 eV, and may move the onsets by as much.", "The remaining notes are on the crystal's structure and ground state.", "The crystal's relaxation moved far from the starting structure."]}, "run_times": {"this_property": ["HSE06 single point with band energies (10 atoms, 36 k-points, bands at 6 k-points): 13 s on 16 vCPUs (AMD EPYC).", "r²SCAN+rVV10 single point with independent-particle optics (10 atoms, 4×4×4 k-mesh, 103 bands, k·p interpolation between the k-points): 85 s on 4 vCPUs (Intel Xeon).", "r²SCAN+rVV10 single point with independent-particle optics (10 atoms, 4×4×4 k-mesh, 1 k-point for the optics, 23 empty bands): 64 s on 4 vCPUs (Intel Xeon).", "Together these used 13 vCPU-minutes."]}}